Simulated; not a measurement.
{"material": "amorphous Al₇₁Si₂₉ oxynitride with 17% N", "family": "silicate glasses and oxynitrides", "design": {"base": "Al", "second": "Si", "second_percent": 29, "third": null, "third_percent": 0, "fourth": null, "fourth_percent": 0, "nitrogen": 17}, "nominal_atomic_percent": {"Al": 28.22, "N": 10.24, "O": 50.01, "Si": 11.53}, "method": "One cell of this glass, which learned potentials quenched from the melt and DFT then relaxed. One cell's values scatter about the glass's. Springs kept the hot anions from pairing. So fast a quench leaves more disorder than a real glass has, and the composition may really crystallise or unmix. VASP then calculated the cells in r²SCAN+rVV10 at one k-point, without spin. A cell counts as relaxed if no force is over 0.15 eV/Å. A learned potential proposes how the ions follow a strain or a field, and directions in which it slides are pinned. That can leave one cell's modulus a fifth too high. The moduli are Voigt's averages, an upper bound. Neighbours are counted within 1.32 times the cation's usual distance to its three nearest anions, and their means are over the cations. The mean bond length averages each kind of bond's median. The formation energy is from the elements' crystals and molecules, whose runs had their own cutoff and k-meshes, with no correction. The electrons' responses are plain r²SCAN's. The spectrum is of independent electrons on a finer mesh, with the empty bands raised by HSE06's shift. Tauc's line is fitted where α is 30,000 to 200,000 per cm, and no gap is given where it ends well below the cells' lowest transitions. The index is at 633 nm, from ε∞ in a finite field, with that spectrum's dispersion.", "check_against_measurements": {"summary": "Against measurements on dense films and bulk glasses of oxides and oxynitrides, this method's mean error, and its root-mean-square error in a change, were: density 1% low and 5% (45 cases); Young's modulus 18% low and 21% (29 cases); index 1% high and 3% (34 cases); dielectric constant κ 3% low and 37% (76 cases); Tauc gap 13% low and 23% (31 cases, and 1 with no value). Over amorphous materials of all sorts, they were 1% high and 2% for 50 bond lengths, and 1% high and 13% for 53 coordination numbers. No formation energy or thermal conductivity was compared.", "properties": {"density": {"bar": "met", "least_change_taken_as_resolved": "12%"}, "Young's modulus": {"bar": "missed, with an error in a change of 21% (23% among films), against a bar of 11% and 64% for predicting no change", "least_change_taken_as_resolved": "26%"}, "refractive index": {"bar": "missed, with an error in a change of 4.1% among films, against a bar of 3.5% and 19% for predicting no change", "least_change_taken_as_resolved": "7%"}, "dielectric constant κ": {"bar": "missed, with an error in a change of 37% (45% among films), against a bar of 15% and 90% for predicting no change", "least_change_taken_as_resolved": "57%"}, "Tauc gap": {"bar": "missed, with an error in a change of 23%, against a bar of 9% and 39% for predicting no change", "least_change_taken_as_resolved": "26%"}, "mean bond length": {"bar": "missed, with an error in a change of 2.7% among films, against a bar of 2% and 22% for predicting no change", "least_change_taken_as_resolved": "4%"}, "mean coordination number": {"bar": "missed, with an error in a change of 13% (15% among films), against a bar of 10% and 69% for predicting no change", "least_change_taken_as_resolved": "17%"}}}, "atoms_in_the_cell": {"Al": 28, "N": 10, "O": 49, "Si": 11}, "density_g_per_cm3": 2.977, "youngs_modulus_gpa": 153.673, "mean_coordination": 4.282, "mean_bond_length_angstrom": 1.778, "formation_energy_ev_per_atom": -2.771, "bulk_modulus_gpa": 98.892, "shear_modulus_gpa": 61.914, "failures": [], "structure_from_the_learned_potential": {"cubic_cell_side_angstrom": 10.357, "positions_angstrom": {"Al": [[9.856, 9.193, 6.095], [3.867, 5.816, 7.269], [6.618, 1.992, 0.621], [9.048, 8.432, 2.903], [3.579, 2.759, 1.247], [6.537, 9.746, 8.681], [0.738, 4.543, 3.709], [3.726, 0.702, 9.632], [6.447, 1.813, 6.901], [3.121, 3.629, 8.852], [3.726, 7.756, 4.443], [0.525, 0.684, 10.008], [8.66, 3.321, 5.351], [0.69, 1.692, 5.357], [6.037, 7.269, 2.329], [9.175, 4.412, 8.47], [1.134, 4.333, 0.816], [4.877, 7.977, 10.119], [9.172, 1.395, 7.702], [1.158, 4.633, 6.377], [3.979, 8.505, 7.432], [7.029, 1.526, 3.979], [3.79, 5.11, 3.086], [7.329, 6.704, 9.821], [0.785, 7.161, 4.665], [8.63, 3.912, 1.109], [2.014, 8.407, 2.016], [9.678, 1.888, 2.433]], "N": [[9.974, 0.591, 6.315], [0.835, 7.607, 9.178], [2.516, 4.609, 7.506], [5.889, 6.414, 0.666], [7.606, 7.339, 3.24], [6.746, 2.761, 5.383], [4.727, 4.537, 9.316], [5.538, 4.999, 6.785], [3.74, 7.183, 8.697], [0.179, 3.508, 5.215]], "O": [[0.591, 1.185, 1.363], [8.821, 7.187, 0.118], [4.462, 4.253, 1.652], [0.902, 7.791, 6.365], [6.541, 8.089, 9.208], [2.966, 9.875, 7.08], [4.568, 9.26, 4.504], [7.959, 4.864, 2.366], [4.522, 6.767, 3.175], [4.744, 9.691, 9.23], [1.999, 5.614, 0.02], [10.167, 5.587, 7.47], [3.508, 1.884, 8.234], [6.918, 0.051, 4.913], [9.725, 9.71, 9.967], [6.339, 1.12, 2.345], [10.16, 1.879, 9.01], [2.834, 2.154, 2.642], [0.246, 8.191, 1.621], [8.62, 2.209, 3.827], [8.414, 2.169, 1.165], [0.62, 1.136, 3.67], [2.131, 7.748, 3.656], [7.677, 5.008, 4.925], [3.76, 7.227, 6.109], [6.738, 3.772, 0.5], [2.322, 3.151, 0.064], [4.886, 4.429, 4.249], [7.483, 5.211, 8.755], [10.338, 3.669, 2.159], [9.946, 8.564, 4.406], [4.927, 0.976, 6.268], [9.9, 5.999, 3.776], [2.107, 4.835, 2.569], [3.044, 7.879, 0.654], [1.635, 5.614, 4.989], [5.768, 8.863, 1.539], [5.69, 9.033, 6.949], [8.774, 3.175, 7.227], [9.757, 4.422, 10.16], [6.908, 0.29, 0.012], [2.165, 0.174, 9.948], [9.105, 8.152, 7.391], [7.471, 0.598, 7.732], [2.541, 9.974, 2.386], [8.304, 9.832, 2.205], [2.384, 1.784, 5.777], [4.72, 1.784, 0.343], [6.353, 2.783, 8.313]], "Si": [[1.772, 0.972, 2.521], [10.051, 8.209, 10.353], [6.047, 4.36, 8.251], [5.437, 4.807, 0.456], [8.254, 5.845, 3.57], [5.567, 9.875, 5.562], [0.067, 7.249, 7.683], [6.852, 10.074, 1.562], [6.059, 4.342, 5.321], [3.306, 1.051, 6.808], [2.367, 7.01, 9.718]]}}, "structure_relaxed_by_dft": {"cubic_cell_side_angstrom": 10.351, "positions_angstrom": {"Al": [[9.856, 9.189, 6.086], [3.866, 5.811, 7.263], [6.615, 1.997, 0.6], [9.044, 8.432, 2.897], [3.578, 2.761, 1.247], [6.541, 9.732, 8.663], [0.736, 4.538, 3.71], [3.726, 0.698, 9.625], [6.451, 1.813, 6.908], [3.114, 3.619, 8.844], [3.724, 7.749, 4.445], [0.534, 0.69, 10.006], [8.654, 3.307, 5.343], [0.697, 1.699, 5.355], [6.029, 7.268, 2.331], [9.158, 4.41, 8.463], [1.124, 4.335, 0.817], [4.879, 7.986, 10.134], [9.179, 1.39, 7.701], [1.146, 4.636, 6.38], [3.99, 8.501, 7.442], [7.019, 1.526, 3.969], [3.783, 5.102, 3.087], [7.328, 6.701, 9.817], [0.784, 7.155, 4.659], [8.615, 3.92, 1.108], [2.019, 8.398, 2.018], [9.669, 1.898, 2.426]], "N": [[9.988, 0.594, 6.313], [0.839, 7.615, 9.169], [2.515, 4.604, 7.498], [5.884, 6.414, 0.669], [7.596, 7.343, 3.247], [6.734, 2.753, 5.38], [4.714, 4.531, 9.317], [5.535, 4.99, 6.786], [3.748, 7.172, 8.699], [0.174, 3.507, 5.217]], "O": [[0.592, 1.186, 1.363], [8.822, 7.186, 0.116], [4.459, 4.249, 1.657], [0.896, 7.788, 6.359], [6.542, 8.088, 9.216], [2.971, 9.859, 7.062], [4.568, 9.252, 4.499], [7.949, 4.855, 2.38], [4.519, 6.76, 3.175], [4.74, 9.686, 9.198], [1.982, 5.627, 0.041], [10.152, 5.588, 7.468], [3.5, 1.875, 8.23], [6.92, 0.046, 4.898], [9.721, 9.718, 9.96], [6.329, 1.127, 2.334], [10.181, 1.887, 8.997], [2.845, 2.148, 2.645], [0.25, 8.193, 1.62], [8.608, 2.21, 3.815], [8.41, 2.172, 1.151], [0.617, 1.152, 3.669], [2.133, 7.738, 3.655], [7.674, 5.001, 4.928], [3.769, 7.221, 6.11], [6.735, 3.778, 0.503], [2.319, 3.154, 0.065], [4.879, 4.424, 4.251], [7.475, 5.211, 8.753], [10.324, 3.674, 2.158], [9.943, 8.562, 4.399], [4.935, 0.966, 6.277], [9.895, 5.999, 3.773], [2.105, 4.818, 2.568], [3.054, 7.881, 0.657], [1.632, 5.608, 4.988], [5.755, 8.857, 1.521], [5.702, 9.015, 6.941], [8.757, 3.167, 7.223], [9.745, 4.42, 10.15], [6.899, 0.291, 10.35], [2.168, 0.163, 9.952], [9.094, 8.163, 7.391], [7.479, 0.594, 7.725], [2.537, 9.962, 2.407], [8.294, 9.826, 2.195], [2.398, 1.783, 5.759], [4.715, 1.783, 0.336], [6.345, 2.776, 8.326]], "Si": [[1.772, 0.97, 2.527], [10.052, 8.213, 10.346], [6.037, 4.356, 8.254], [5.429, 4.809, 0.459], [8.244, 5.849, 3.578], [5.574, 9.862, 5.555], [0.062, 7.251, 7.683], [6.843, 10.072, 1.552], [6.057, 4.334, 5.321], [3.31, 1.045, 6.8], [2.373, 7.007, 9.712]]}}, "run_times": ["melt and quench on the learned potential PET-MAD-S 1.6 (with VASP's single points, to correct its pressure), 6 runs (98 to 103 atoms): 6,072 to 8,156 s each on 4 vCPUs (AMD EPYC).", "r²SCAN+rVV10 relaxation in VASP, 6 runs (98 to 103 atoms): 197 to 497 s each on 16 vCPUs (AMD EPYC, Intel Xeon).", "r²SCAN response to a field in VASP, 4 runs (98 to 103 atoms): 327 to 1,293 s each on 16 vCPUs (AMD EPYC, Intel Xeon).", "r²SCAN+rVV10 force constants in VASP, 4 runs (98 to 103 atoms): 349 to 757 s each on 16 vCPUs (AMD EPYC).", "r²SCAN+rVV10 elastic constants in VASP, 6 runs (98 to 103 atoms): 580 to 853 s each on 16 vCPUs (AMD EPYC, Intel Xeon).", "HSE06 levels in VASP, 4 runs (98 to 103 atoms): 124 to 142 s each on 16 vCPUs (AMD EPYC).", "r²SCAN optical spectrum in VASP, 4 runs (98 to 103 atoms): 367 to 632 s each on 16 vCPUs (AMD EPYC, Intel Xeon)."]}